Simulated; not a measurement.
{"material": "amorphous Hf₅₈Cu₄₂", "nominal_atomic_percent": {"Cu": 42.0, "Hf": 58.0}, "how_its_cells_were_made": "The learned potential PET-MAD-S 1.6 cooled 6 melts of about 100 atoms (starting temperature 2100 to 2500 K) at 17 to 20 K/ps, with its pressure corrected to DFT's, to 45% of their starting temperature, and then to 300 K in a few ps. VASP, in r²SCAN at one k-point, without spin, then relaxed each glass's atoms and volume at 0 K. So fast a quench leaves more disorder than a real glass has, and the composition may really crystallise or unmix.", "cell": "Number 5 of 6. One cell's values scatter about the glass's.", "atoms_in_the_cell": {"Cu": 42, "Hf": 58}, "structure": {"method": "A learned potential's quench, relaxed in r²SCAN by VASP.", "cubic_cell_side_angstrom": 12.105, "positions_angstrom": {"Cu": [[1.15, 4.7, 4.89], [10.05, 4.22, 0.23], [0.45, 10.53, 0.63], [11.58, 6.38, 9.58], [7.88, 5.52, 1.1], [0.86, 7.28, 5.23], [2.31, 11.78, 5.04], [6.37, 0.86, 2.7], [10.83, 11.93, 1.56], [5.77, 6.25, 2.24], [6.8, 2.98, 3.98], [4.53, 2.43, 3.12], [5.07, 3.78, 11.1], [9.66, 10.61, 3.45], [10.43, 2.9, 7.39], [1.47, 4.75, 9.1], [3.94, 9.68, 3.7], [0.22, 2.55, 9.24], [1.61, 6.57, 10.69], [8.36, 9.1, 11.57], [7.88, 1.77, 0.97], [11.63, 6.27, 0.12], [2.66, 8.91, 5.67], [11.57, 9.5, 4.66], [8.4, 2.26, 8.95], [11.38, 8.34, 10.97], [5.69, 10.53, 2.06], [1.51, 0.34, 8.92], [8.63, 10.12, 8.88], [8.81, 3.58, 2.33], [3.04, 9.94, 8.1], [5.79, 10.14, 8.67], [1.27, 0.34, 2.13], [9.82, 0.94, 6.08], [11.07, 9.54, 8.73], [2.62, 7.35, 3.32], [10.97, 5.99, 4.78], [3.27, 0.69, 7.24], [7.36, 6.53, 6.45], [12.1, 7.55, 3.08], [11.5, 8.21, 6.69], [9.33, 5.05, 6.49]], "Hf": [[4.81, 7.8, 7.56], [9.35, 8.04, 4.51], [7.68, 3.55, 11.16], [10.08, 5.98, 2.23], [3.74, 8.43, 10.54], [10.57, 8.99, 1.56], [7.07, 8.08, 9.44], [5.56, 2.44, 8.48], [5.27, 1.05, 0.08], [3.83, 4.85, 3.48], [10.23, 4.16, 9.62], [4.05, 5.36, 9.1], [1.0, 5.16, 2.33], [1.64, 7.57, 8.22], [9.11, 6.61, 11.08], [10.86, 3.29, 4.67], [1.42, 8.06, 0.66], [1.92, 2.3, 4.25], [9.58, 7.32, 7.98], [6.04, 6.47, 11.52], [6.02, 3.78, 1.54], [8.89, 1.27, 3.54], [11.49, 2.47, 1.93], [5.9, 10.15, 11.56], [9.98, 1.58, 11.5], [7.28, 9.05, 6.52], [1.14, 10.12, 10.12], [7.16, 10.93, 4.35], [3.8, 0.05, 2.86], [0.75, 10.55, 6.89], [0.72, 0.86, 11.59], [3.4, 5.44, 0.3], [5.19, 1.5, 5.47], [2.87, 3.41, 7.07], [4.17, 11.84, 9.62], [7.62, 8.17, 1.97], [10.6, 0.43, 8.74], [11.98, 5.08, 7.11], [3.05, 6.24, 5.96], [9.76, 10.48, 6.42], [7.37, 5.17, 8.7], [4.68, 10.61, 6.06], [4.35, 8.29, 1.46], [2.63, 2.7, 1.23], [7.83, 5.39, 4.15], [7.15, 12.04, 7.28], [0.55, 1.57, 6.77], [7.65, 0.16, 10.33], [0.63, 3.98, 11.58], [5.49, 7.62, 4.52], [10.25, 10.74, 11.1], [5.45, 4.61, 6.14], [3.08, 10.9, 0.23], [1.42, 9.89, 3.12], [7.92, 2.78, 6.43], [2.9, 2.48, 10.14], [8.21, 11.3, 1.24], [11.66, 0.18, 4.22]]}}, "density": {"method": "The volume that VASP's r²SCAN gave after the learned potential's quench.", "known_error": "Against 31 measured amorphous metals it was 3% high on average, and its root-mean-square error in a change was 9%.", "g_per_cm3": 12.2}, "resistivity": {"method": "Calculated by the Kubo–Greenwood formula, in r²SCAN without spin, by our plane-wave PAW DFT code, at 500 eV on a shifted 3×3×3 mesh. The formula's delta function is broadened to a half-width of 0.1 eV at 1/e of its height. The conductivity is averaged over the axes. The structure is VASP's relaxed one, with no thermal motion, so the temperature enters only by the Fermi function. Spin–orbit coupling, localisation beyond the cell, and a real sample's impurities, voids and surfaces are left out.", "known_error": "It narrowly missed our bar on 93 measured amorphous metals with under 40% of Mn, Fe and Co. It was about 10% low on average, and the root-mean-square error of the logarithm was 26% (32% among films), against 53% for one constant. By a split made afterwards, the 71 that are based on transition metals give 21% against 28%, with 83% of clearly different pairs in the right order, where our bar is 85%. All ten that measure over 300 µΩ cm came out at 0.4 to 0.7 of that. Only one of the 93 held nitrogen, and none was a boride or phosphide of an early transition metal.", "at_300_k_microohm_cm": 177.0, "at_other_broadenings_microohm_cm": {"0.05 eV": 178.0, "0.2 eV": 181.0, "0.4 eV": 181.0}, "notes_on_the_results": {"cautions": ["Among the checked alloys that were calculated at 100 to 200 µΩ cm, one constant did as well as this method (22%), so a small difference from another such alloy may not be real."]}}, "density_of_states": {"method": "Our sums over the same levels, in r²SCAN without spin, by our plane-wave PAW DFT code, each broadened by exp(−x²/s²) with s = 0.15 eV, and counting both spins.", "known_error": "It wasn't checked against measurements. A measured Sommerfeld coefficient is larger than the bare one, by the electrons' coupling to vibrations and spins.", "at_the_fermi_level_per_ev_and_atom": 0.81}, "run_times": ["r²SCAN ground state and Kubo–Greenwood sums in our DFT code (100 atoms): 597 s on 16 vCPUs (AMD EPYC)."]}